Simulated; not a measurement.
{"formula": "Y3Mn2N6", "space_group": "I4/mmm", "property": "plasma frequency and Fermi velocity", "method": {"name": "r²SCAN", "program": "The DFT code and BoltzTraP2 26.3.1", "known_error": "In our tests on 28 metals, its plasma frequencies missed the measured ones by 13% in the median and were mostly too high, most of all in the magnets Fe and FeSn, at 1.7 and 2.6 times the measured."}, "notes": ["BoltzTraP2 interpolated the bands from 2511 irreducible k-points. The sums over the Fermi surface are at 300 K, without spin–orbit coupling. The plasma frequency is Drude's, unscreened. All electrons are taken to have one mean free path λ, which isn't calculated. Correlations that make electrons heavier are left out.", "These are the figures of the magnetic order that is given, and can change much with that order.", "The remaining notes are on the crystal's structure and ground state.", "r²SCAN can give a metal moments that are too large, or that the real one lacks, and can choose the wrong order."], "structure": {"cell": {"a": 3.737, "c": 18.9}, "sites": [["Y", "2a", 0, 0, 0], ["Y", "4e", 0, 0, 0.1788], ["Mn", "4e", 0, 0, 0.3951], ["N", "4e", 0, 0, 0.3009], ["N", "8g", 0, 0.5, 0.0845]], "relaxed_in": "r²SCAN", "starting_structure": "a calculated one from the Alexandria database"}, "values": {"plasma_frequency_eV": 3.26, "rms_fermi_velocity_1e5_m_per_s": 4.42, "resistivity_times_mean_free_path_1e-16_ohm_m2": 21.9, "lowest_plasma_frequency_eV": 0.25, "highest_plasma_frequency_eV": 3.99, "resistivity_times_mean_free_path_along_best_axis_1e-16_ohm_m2": 14.6, "resistivity_times_mean_free_path_along_worst_axis_1e-16_ohm_m2": null}, "ground_state": {"method": "r²SCAN", "program": "dft", "energy_above_hull_meV_per_atom": 104, "magnetic_order": "antiferromagnetic"}, "notes_on_the_results": {"notes": ["The plasma frequency is 3.99 eV in the ab plane and 0.25 along c, with a root mean square of 3.26. On their own k-mesh, these sums have 0.25 states per eV and atom at the Fermi level.", "The resistivity times λ is 14.6 × 10⁻¹⁶ Ω m² in the ab plane and 4100 along c, with a harmonic mean of 21.9. A product of over 999 isn't given as a value, since it is only rough, and the k-mesh's noise can make it far too low."]}, "run_times": {"this_property": ["r²SCAN single point with band energies, 11 runs (11 atoms, 675 k-points, spin-polarised): from 19 s (bands at 72 k-points) to 80 s (bands at 975 k-points) on 16 vCPUs, summing to 9.5 min.", "BoltzTraP2, band interpolation and Boltzmann transport, 5 runs (11 atoms, 8 bands): from 6 s (157 irreducible k-points) to 45 s (2,511 irreducible k-points) on 4 vCPUs, summing to 76 s.", "Together these used 2.6 vCPU-hours."]}}